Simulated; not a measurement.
{"formula": "TaNbZn", "space_group": "Cmme", "property": "Bader charges", "method": {"name": "r²SCAN, with Bader's analysis of the density", "program": "our DFT code", "known_error": "In our tests on over 100 crystals, our DFT code's and VASP's mean charges of an element differed by 0.01 e in the median, and by about 0.3 e at most, in perchlorates, where our DFT code's match a calculation with all the electrons."}, "notes": ["A Bader charge is not an oxidation state: in a salt it's usually smaller, and in an alloy it also counts how the atoms share the space.", "Our own script averages the atoms' charges, and gives any maximum of the density on a bond between two like atoms of a non-metal or metalloid to those atoms.", "Electrons between the atoms, as in an electride, count as an atom's unless the density has a maximum there.", "The values leave out spin–orbit coupling."], "values": {"mean_charges_e": {"Ta": -0.01, "Nb": 0.26, "Zn": -0.25}, "mean_basin_volumes_Å3": {"Ta": 17.9, "Nb": 17.1, "Zn": 15.6}}, "structure": {"cell": {"a": 3.414, "b": 4.376, "c": 13.533}, "sites": [["Ta", "4g", 0, 0.25, 0.0871], ["Nb", "4g", 0, 0.25, 0.7365], ["Zn", "4g", 0, 0.25, 0.4265]], "relaxed_in": "r²SCAN", "starting_structure": "a calculated one from the Alexandria database"}, "ground_state": {"method": "r²SCAN", "program": "our DFT code", "energy_above_hull_meV_per_atom": 107, "magnetic_order": "none"}, "notes_on_the_results": {"notes": ["The remaining notes are on the crystal's structure and ground state.", "The crystal's relaxation began in space group C2/m with 6 atoms in the primitive cell, and ended within 0.03 Å of the higher symmetry of space group Cmme."]}, "run_times": {"this_property": ["Our DFT code, r²SCAN single point with Bader charges (6 atoms, 864 k-points): 33 s on 4 vCPUs (Intel Xeon)."]}}